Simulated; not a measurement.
{"formula": "Hf3Zr3CoSb2", "space_group": "P-62m", "property": "relaxed structure and formation energy", "method": {"name": "r²SCAN", "program": "dft", "known_error": "On compounds other than oxides and halides in our tests, it missed measured formation enthalpies by 0.06 eV per atom and volumes by 1.6% on average. Its competing phases and elements may have used any of our builds. Put on one zero, their energies agreed within 0.13 meV per atom in nine of ten, but about one magnetic run in fifty ended in another state."}, "notes": ["A learned potential took the relaxation's first steps, and DFT finished it. No distortion of lower symmetry was looked for, except any that an order of spins or orbitals brings, so the crystal may be unstable against one.", "The values with spin–orbit coupling rest on a further run, with no atom moved. All the others leave it out.", "The hull is built from a list of measured and predicted phases of these elements, in the same method. Most of those were relaxed by a learned potential and then loosely by DFT, which in a few left the potential's cell as it was.", "In our tests the cohesive energies of 22 transition metals missed by 0.4 eV per atom on average, and a compound carries its elements' errors in proportion.", "The states at the Fermi level are averaged over about 0.1 eV.", "Our list of phases has no other structure of this formula, so none was compared.", "r²SCAN puts the magnetic metals Cr, Fe and Co too low in energy beside many of their compounds, so one that has been made can seem unstable, most of all where that element is among its competing phases. In our tests, the formation energies of CoSb, Co₂P, Zr₂Co, HfCo₂, FeGe, FeSi and Cr₃Si lay about 0.1 to 0.2 eV per atom above measured ones, but those of Pt's alloys with Cr or Fe (CrPt₃, FePt, FePt₃ and Fe₃Pt) lay about as far below."], "values": {"formation_energy_eV_per_atom": -0.604, "energy_above_hull_meV_per_atom": 0, "cohesive_energy_eV_per_atom": 5.71, "band_gap_eV": 0.0, "states_at_fermi_level_per_eV_per_atom": 0.65, "unenhanced_sommerfeld_coefficient_mJ_per_K2_per_mol_of_atoms": 1.52, "density_g_per_cm3": 9.84, "volume_Å3_per_atom": 20.83, "magnetic_order": "none", "formation_energy_with_spin_orbit_eV_per_atom": -0.606, "band_gap_with_spin_orbit_eV": 0.0, "states_at_fermi_level_with_spin_orbit_per_eV_per_atom": 0.65, "dimensions_of_bonding": 3, "is_polar": false, "nearest_neighbours_Å": {"Hf–Co": 2.57, "Zr–Sb": 2.97}, "neighbours": {"Hf": "2 Co at 2.57 Å (89° apart), 2 Sb at 3.03 Å, 4 Hf (2 at 3.17 and 2 at 3.61 Å) and 6 Zr (4 at 3.25 and 2 at 3.34 Å)", "Zr": "4 Sb at 2.97 Å, 1 Co at 3.10 Å, 6 Hf (4 at 3.25 and 2 at 3.34 Å) and 2 Zr at 3.61 Å", "Co": "6 Hf at 2.57 Å and 3 Zr at 3.10 Å", "Sb": "6 Zr at 2.97 Å and 3 Hf at 3.03 Å"}, "shortest_distances_of_other_pairs_Å": {"Co–Co": 3.61, "Sb–Sb": 3.61}, "lowest_mixture_of_other_formulas": [{"formula": "Zr2Sb", "space_group": "I4/mmm", "share_of_atoms": 0.5, "formation_energy_eV_per_atom": -0.745, "structure_is_from": "the Materials Project"}, {"formula": "Hf6CoSb2", "space_group": "P-62m", "share_of_atoms": 0.25, "formation_energy_eV_per_atom": -0.511, "structure_is_from": "the Materials Project"}, {"formula": "HfCo", "space_group": "Pm-3m", "share_of_atoms": 0.167, "formation_energy_eV_per_atom": -0.412, "structure_is_from": "the Materials Project"}, {"formula": "Hf", "share_of_atoms": 0.083}], "energy_above_that_mixture_meV_per_atom": -35}, "structure": {"cell": {"a": 7.742, "c": 3.612}, "sites": [["Hf", "3f", 0.2365, 0, 0], ["Zr", "3g", 0.5992, 0, 0.5], ["Co", "1b", 0, 0, 0.5], ["Sb", "2c", "1/3", "2/3", 0]], "relaxed_in": "r²SCAN", "before_relaxation": {"source": "a guess, made by putting other elements into another crystal's structure, and relaxing or resizing it with learned potentials", "space_group": "P-62m", "cell": {"a": 7.709, "c": 3.636}, "sites": [["Hf", "3f", 0.2356, 0, 0], ["Zr", "3g", 0.5981, 0, 0.5], ["Co", "1b", 0, 0, 0.5], ["Sb", "2c", "1/3", "2/3", 0]]}}, "notes_on_the_results": {"notes": ["The formation energy is relative to hcp Hf, ω-Zr (lower in r²SCAN than its usual form), ferromagnetic fcc Co (lower in r²SCAN than its usual form) and rhombohedral Sb.", "The relaxed crystal is itself among the listed phases, one built by analogy with a form of Hf₃Zr₃NiSb₂.", "No lower state came from starting with parallel or opposed spins."]}, "run_times": {"relaxation_and_ground_state": ["The learned potential PET-OMat, first guess at the structure, which DFT may not use (9 atoms): 13 s on 4 vCPUs (AMD EPYC).", "r²SCAN single point, 8 runs: from 13 s (9 atoms, 250 k-points, light settings) to 66 s (18 atoms, 5×5×5 k-mesh, spin-polarised, light settings) on 4 vCPUs (AMD EPYC), summing to 4.1 min.", "r²SCAN single point, 2 runs (18 atoms, 180 k-points, spin-polarised, light settings): 60 to 73 s each on 16 vCPUs (AMD EPYC).", "r²SCAN relaxation (9 atoms, 250 k-points, 5 steps): 35 s on 4 vCPUs (AMD EPYC).", "r²SCAN relaxation (9 atoms, 686 k-points, 4 steps): 11 s on 16 vCPUs (AMD EPYC).", "r²SCAN single point with band energies (9 atoms, 275 k-points, bands at 132 k-points): 13 s on 16 vCPUs (AMD EPYC).", "r²SCAN single point with density of states (9 atoms, 128 k-points, 1,024-point k-mesh for the density of states): 22 s on 4 vCPUs (AMD EPYC).", "r²SCAN+SOC single point with density of states (9 atoms, 128 k-points, 1,024-point k-mesh for the density of states): 33 s on 16 vCPUs (AMD EPYC).", "Together these used 72 vCPU-minutes."]}}